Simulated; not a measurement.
{"formula": "Bi2MgO6", "space_group": "P4_2/mnm", "property": "core-level shift in X-ray photoemission", "of": {"line": "Bi 4f", "reference": "bismuth, in space group 166"}, "method": {"name": "r²SCAN without spin–orbit coupling, with a core electron taken out of one atom in a supercell of 72 atoms, and the valence electrons relaxed (ΔSCF). Our own script subtracts the reference crystal's result", "program": "VASP 6.6.1", "known_error": "In our tests on 16 lines of oxides with a gap, 11 shifts were 0.4 to 1.5 eV above the measured ones, by 1.1 on average, and the others, which were Ti's and those of the narrow-gap Bi₂O₂Se, were up to 0.8 below them."}, "notes": ["Counted from the valence band's top, as the known error's measurements of such crystals are too, a shift tells as much of that top as of the atom's charge. Counted from the Fermi level, as most spectra are, the line would lie higher by up to that top's real distance from the conduction band. The top is r²SCAN's, whose error differs between kinds of state, so a small shift between two crystals with unlike tops may be the functional's.", "A positive shift is a higher binding energy than the reference's. The initial-state part is from the level's depth in the ground state, and the screening part is positive where the hole is screened less well than in the reference. Satellites, vibrations and surfaces are left out.", "The level's depth is from the crystal's own cell, and the screening part from two runs of the supercell with the same settings, with the hole and without. There the hole's atom is a species of its own, and the others may have softer PAW files.", "The reference was calculated at its measured structure.", "The remaining notes are on the crystal's structure and ground state.", "The ground state's two gaps alone don't show whether spin–orbit coupling has inverted the bands."], "caution": "Some of these results are doubtful; see the notes after them.", "structure": {"cell": {"a": 4.843, "c": 9.762}, "sites": [["Bi", "4e", 0, 0, 0.333], ["Mg", "2a", 0, 0, 0], ["O", "4f", 0.3035, 0.3035, 0], ["O", "8j", 0.3075, 0.3075, 0.3344]], "relaxed_in": "r²SCAN", "starting_structure": "a calculated one from the Materials Project"}, "values": {"binding_energy_from_the_valence_band_top_eV": 156.4, "binding_energy_shift_eV": -0.6, "initial_state_part_eV": -1.24, "screening_part_eV": 0.65, "counted_from": "the valence band's top", "reference_counted_from": "the Fermi level"}, "ground_state": {"method": "r²SCAN", "program": "our DFT code", "energy_above_hull_meV_per_atom": 14, "magnetic_order": "none"}, "notes_on_the_results": {"notes": ["The permittivity couldn't be calculated, so the supercell is left charged, with no correction for that. The energies may be too low by 0.1 to 0.3 eV.", "In the supercell of the reference, bismuth, the hole raises the Fermi level by 0.3 eV, so these energies may all be too low by up to that much.", "The remaining notes are on the crystal's structure and ground state.", "In r²SCAN, a gap as narrow as this crystal's is often half the real one, or less."]}, "run_times": {"this_property": ["VASP, r²SCAN ground state with its core levels, 2 runs: 60 s (2 atoms, 15×15×15 k-mesh) and 93 s (18 atoms, 192 k-points) on 16 vCPUs.", "VASP, r²SCAN ΔSCF core-level binding energy from a ground state and a core-hole run, 2 runs (3×3×3 k-mesh): 3.5 min (32 atoms) and 7.8 min (72 atoms) on 16 vCPUs (AMD EPYC).", "Together these used 3.7 vCPU-hours.", "Its runs, timed or not, include those on its reference."]}}